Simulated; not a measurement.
{"material": "amorphous Nb₂Si₂O₉ on InGaSb₂", "family": "amorphous insulators on silicon, germanium and other cubic channels", "design": {"channel": "InGaSb2", "host": "Si", "guest": "Nb", "share": 0.5, "nitrogen": 0}, "what": "one cell of amorphous Nb₂Si₂O₉", "formula": "Nb16O72Si16", "method": "Quenched from the melt with the learned potential PET-MAD, which also gave the vibrations, and relaxed with its cell in r²SCAN (our DFT code). The gap with vibrations is from one snapshot, so its difference from the gap at rest is noisy. A gap is at Γ. It passes over one filled level for every 20 anions, and up to as many empty ones that are spread over fewer than ten atoms. Our DFT code is version 0.2.0, and VASP is version 6.6.1, in our patched build r10. PET-MAD gives forces in two ways, as the gradient of its energy and by a quicker direct prediction, which needn't agree with it. This cell was quenched with the gradient, and the glasses in the method's own check against measurements with the direct forces. The optical permittivity is from r²SCAN in VASP.", "check_against_measurements": {"summary": "This method failed its check, against internal photoemission from one group on 12 channels and photoemission from seven groups on silicon. Between channels, a change in the insulator's conduction edge over the channel's valence edge was 0.68 eV off (root mean square), where 0.5 was allowed and predicting no change gives 0.70. A change of insulator was 0.69 eV off for electrons, against 0.64, and 0.87 for holes, against 0.92. Without silica, both were about twice as far off as predicting no change. Against internal photoemission, the conduction edges of insulators other than silica lay 0.5 eV too low on silicon, on average, and 0.5 eV too high on germanium. Barriers for holes were 0.7 eV too high on average, and Al₂O₃'s and HfO₂'s on silicon 0.9 to 2.3 eV too high. Nine of the alloy channels weren't compared, SiGe among them. The channel's gap, which the barrier for electrons subtracts, is unchecked, as are the density, the permittivity and the bonds.", "properties": {}}, "caveats": ["By our own rule, a cell is partly crystallised if its cations' strongest Bragg peak is over half a perfect crystal's. Glassy ones have 0.15 to 0.4 of it, and some lie between.", "The hybrid's gaps of these glasses can miss those of real films by about 2 eV either way. Silica's is 9.9 eV against a measured 8.9 (Afanas'ev and Stesmans, 2000)."], "quench_ps": 13.8, "partly_crystallised": false, "density_g_cm3": 3.022, "optical_permittivity_zz": 2.972, "gap_ev": {"r2scan": 3.813, "hse06": 4.873, "dielectric_dependent_pbe0": 6.45, "dielectric_dependent_pbe0_with_vibrations": 5.999}, "cations": {"Nb": {"anions_around": 5.125, "median_bond_angstrom": 1.926}, "Si": {"anions_around": 4.0, "median_bond_angstrom": 1.621}}, "largest_force_left_ev_angstrom": 0.048, "structure_from_learned_potential": {"lattice_angstrom": [[11.932, 0.0, 0.0], [0.0, 11.932, 0.0], [0.0, 0.0, 11.932]], "sites_fractional": [["O", 0.3813, 0.755, 0.9792], ["O", 0.4877, 0.8694, 0.5425], ["O", 0.313, 0.3367, 0.1413], ["O", 0.3941, 0.8953, 0.797], ["O", 0.716, 0.6279, 0.2963], ["O", 0.4086, 0.3086, 0.3462], ["O", 0.9236, 0.0803, 0.1946], ["O", 0.0247, 0.902, 0.1078], ["Si", 0.6123, 0.9168, 0.5707], ["O", 0.0595, 0.1151, 0.4886], ["Si", 0.7181, 0.2948, 0.8319], ["O", 0.5971, 0.0216, 0.6568], ["O", 0.5998, 0.7949, 0.0486], ["Si", 0.9394, 0.3941, 0.8121], ["Si", 0.1484, 0.8881, 0.5936], ["O", 0.5795, 0.3112, 0.2066], ["Nb", 0.4798, 0.6622, 0.043], ["O", 0.2956, 0.8675, 0.2828], ["O", 0.9334, 0.9391, 0.3567], ["O", 0.4541, 0.6574, 0.6029], ["Nb", 0.986, 0.1155, 0.357], ["Nb", 0.229, 0.7121, 0.3213], ["Si", 0.8433, 0.6733, 0.2823], ["O", 0.5802, 0.0243, 0.948], ["O", 0.0597, 0.3554, 0.7645], ["O", 0.0083, 0.2636, 0.3179], ["Nb", 0.2926, 0.7964, 0.8173], ["O", 0.6568, 0.3448, 0.4287], ["O", 0.8016, 0.9435, 0.0286], ["O", 0.0938, 0.7945, 0.3357], ["Nb", 0.6694, 0.8967, 0.9649], ["O", 0.7115, 0.8235, 0.8336], ["O", 0.9626, 0.4551, 0.9331], ["O", 0.3618, 0.1045, 0.2353], ["O", 0.696, 0.4281, 0.8528], ["O", 0.9119, 0.565, 0.2361], ["Nb", 0.0988, 0.7841, 0.0512], ["O", 0.2806, 0.5633, 0.2548], ["O", 0.34, 0.6442, 0.7918], ["Nb", 0.6977, 0.2732, 0.3021], ["O", 0.2267, 0.9414, 0.4916], ["O", 0.1994, 0.2477, 0.6439], ["O", 0.9833, 0.4664, 0.4196], ["Si", 0.0466, 0.5622, 0.9357], ["Si", 0.9532, 0.6101, 0.7103], ["Nb", 0.4883, 0.3828, 0.4512], ["Nb", 0.9681, 0.4184, 0.2708], ["O", 0.0965, 0.4331, 0.184], ["O", 0.1732, 0.8348, 0.9241], ["O", 0.3875, 0.4572, 0.5423], ["Si", 0.1638, 0.3721, 0.6798], ["O", 0.6593, 0.2421, 0.7231], ["Si", 0.7353, 0.7438, 0.7255], ["Si", 0.9847, 0.8249, 0.4122], ["O", 0.5591, 0.7222, 0.4106], ["O", 0.503, 0.2608, 0.5628], ["O", 0.1937, 0.7181, 0.1521], ["O", 0.1348, 0.44, 0.5679], ["O", 0.478, 0.1818, 0.8325], ["O", 0.5785, 0.5948, 0.9368], ["O", 0.1667, 0.5301, 0.9899], ["O", 0.671, 0.6255, 0.7406], ["Si", 0.7056, 0.0419, 0.3556], ["Nb", 0.387, 0.5365, 0.6883], ["O", 0.8673, 0.7146, 0.7211], ["O", 0.5351, 0.512, 0.3677], ["O", 0.6765, 0.9681, 0.4636], ["O", 0.8063, 0.1389, 0.375], ["O", 0.2073, 0.797, 0.6754], ["Nb", 0.2637, 0.0121, 0.3321], ["O", 0.8952, 0.7215, 0.4016], ["O", 0.6683, 0.2273, 0.9402], ["O", 0.6098, 0.1306, 0.3169], ["O", 0.8579, 0.7748, 0.1958], ["O", 0.0307, 0.8451, 0.5394], ["O", 0.8544, 0.2901, 0.8253], ["O", 0.0517, 0.6112, 0.8065], ["Si", 0.551, 0.1577, 0.944], ["O", 0.478, 0.1882, 0.0525], ["O", 0.0068, 0.6144, 0.5878], ["Nb", 0.52, 0.1586, 0.6792], ["O", 0.8231, 0.3471, 0.2384], ["Si", 0.5825, 0.6288, 0.3156], ["O", 0.6899, 0.8165, 0.621], ["O", 0.1523, 0.6092, 0.4227], ["O", 0.3719, 0.0968, 0.6511], ["O", 0.3401, 0.7263, 0.4343], ["O", 0.5148, 0.6565, 0.201], ["Si", 0.6185, 0.533, 0.824], ["Nb", 0.2292, 0.1075, 0.5834], ["Si", 0.0705, 0.5355, 0.4987], ["Nb", 0.2481, 0.4854, 0.1264], ["O", 0.1259, 0.0495, 0.2839], ["Nb", 0.8721, 0.9392, 0.1763], ["O", 0.2906, 0.1319, 0.4409], ["O", 0.2689, 0.4375, 0.7352], ["O", 0.5116, 0.4769, 0.7583], ["O", 0.7304, 0.9609, 0.2511], ["O", 0.8896, 0.49, 0.7277], ["Nb", 0.4261, 0.2405, 0.1932], ["O", 0.9987, 0.6689, 0.0069], ["Si", 0.458, 0.7435, 0.4982], ["O", 0.3823, 0.5363, 0.054], ["O", 0.1418, 0.002, 0.6698]]}, "structure_after_r2scan": {"lattice_angstrom": [[11.79, -0.245, -0.137], [-0.245, 11.969, 0.243], [-0.137, 0.243, 12.034]], "sites_fractional": [["O", 0.3767, 0.7308, 0.9709], ["O", 0.4891, 0.8627, 0.5375], ["O", 0.2988, 0.3303, 0.1447], ["O", 0.4008, 0.8775, 0.791], ["O", 0.7149, 0.6316, 0.2906], ["O", 0.4093, 0.3072, 0.341], ["O", 0.9293, 0.0854, 0.1904], ["O", 0.0131, 0.9146, 0.0836], ["Si", 0.6132, 0.9175, 0.5702], ["O", 0.061, 0.1101, 0.4853], ["Si", 0.7197, 0.2951, 0.8395], ["O", 0.595, 0.0199, 0.6529], ["O", 0.5977, 0.7916, 0.0332], ["Si", 0.9451, 0.3945, 0.8154], ["Si", 0.1416, 0.8881, 0.6], ["O", 0.577, 0.3144, 0.1992], ["Nb", 0.4828, 0.6493, 0.0413], ["O", 0.3003, 0.8723, 0.2957], ["O", 0.9318, 0.9407, 0.3533], ["O", 0.4664, 0.6463, 0.5962], ["Nb", 0.9878, 0.1173, 0.3531], ["Nb", 0.2238, 0.7188, 0.3209], ["Si", 0.8455, 0.6765, 0.2836], ["O", 0.571, 0.0247, 0.9472], ["O", 0.0623, 0.3536, 0.7675], ["O", 0.013, 0.2677, 0.32], ["Nb", 0.2924, 0.7814, 0.8168], ["O", 0.6567, 0.3414, 0.4217], ["O", 0.79, 0.9534, 0.0315], ["O", 0.0958, 0.8024, 0.3513], ["Nb", 0.6655, 0.9015, 0.954], ["O", 0.7287, 0.8332, 0.8319], ["O", 0.9725, 0.4553, 0.9331], ["O", 0.3625, 0.105, 0.2404], ["O", 0.7037, 0.4281, 0.8557], ["O", 0.9167, 0.5709, 0.2482], ["Nb", 0.0892, 0.7951, 0.0435], ["O", 0.2766, 0.5773, 0.2419], ["O", 0.3343, 0.6341, 0.7738], ["Nb", 0.6938, 0.2737, 0.2979], ["O", 0.2241, 0.943, 0.5008], ["O", 0.1857, 0.2455, 0.6359], ["O", 0.9761, 0.4547, 0.4331], ["Si", 0.0494, 0.5704, 0.9351], ["Si", 0.9584, 0.6135, 0.7073], ["Nb", 0.4888, 0.3787, 0.4489], ["Nb", 0.9679, 0.4222, 0.2797], ["O", 0.0919, 0.4384, 0.1856], ["O", 0.1781, 0.8317, 0.9216], ["O", 0.3921, 0.4449, 0.5431], ["Si", 0.1657, 0.3668, 0.682], ["O", 0.6622, 0.2408, 0.7305], ["Si", 0.7435, 0.7503, 0.7296], ["Si", 0.9812, 0.829, 0.4161], ["O", 0.5592, 0.7244, 0.4028], ["O", 0.5096, 0.255, 0.5614], ["O", 0.1785, 0.7449, 0.1588], ["O", 0.1434, 0.4535, 0.5786], ["O", 0.4741, 0.1826, 0.8302], ["O", 0.5858, 0.5827, 0.9466], ["O", 0.1715, 0.5484, 0.9954], ["O", 0.6752, 0.6325, 0.7538], ["Si", 0.7066, 0.0404, 0.3501], ["Nb", 0.3918, 0.5269, 0.685], ["O", 0.8742, 0.7164, 0.717], ["O", 0.5347, 0.5129, 0.3673], ["O", 0.6777, 0.9697, 0.4622], ["O", 0.8101, 0.1382, 0.3679], ["O", 0.1968, 0.7936, 0.6806], ["Nb", 0.2647, 0.0142, 0.3418], ["O", 0.8902, 0.7239, 0.4039], ["O", 0.6643, 0.2277, 0.947], ["O", 0.6093, 0.1275, 0.3111], ["O", 0.8665, 0.7789, 0.1947], ["O", 0.0195, 0.8506, 0.5441], ["O", 0.857, 0.2896, 0.8351], ["O", 0.0587, 0.618, 0.8051], ["Si", 0.5425, 0.1575, 0.9456], ["O", 0.4675, 0.188, 0.0497], ["O", 0.0091, 0.617, 0.5844], ["Nb", 0.5228, 0.1556, 0.6816], ["O", 0.8242, 0.3521, 0.2392], ["Si", 0.5811, 0.6317, 0.313], ["O", 0.6926, 0.8199, 0.6235], ["O", 0.141, 0.6018, 0.4082], ["O", 0.3676, 0.0987, 0.6575], ["O", 0.3376, 0.7158, 0.4361], ["O", 0.5115, 0.6594, 0.198], ["Si", 0.6243, 0.5316, 0.8324], ["Nb", 0.2252, 0.1076, 0.5847], ["Si", 0.067, 0.5343, 0.5009], ["Nb", 0.2449, 0.4843, 0.1287], ["O", 0.1276, 0.0508, 0.287], ["Nb", 0.8726, 0.9445, 0.1741], ["O", 0.2947, 0.1333, 0.4452], ["O", 0.2812, 0.4161, 0.7394], ["O", 0.5155, 0.476, 0.7653], ["O", 0.7301, 0.9611, 0.249], ["O", 0.8953, 0.4906, 0.7289], ["Nb", 0.4203, 0.2425, 0.1881], ["O", 0.9936, 0.6706, 0.0005], ["Si", 0.4616, 0.7371, 0.4934], ["O", 0.3898, 0.518, 0.0606], ["O", 0.1368, 0.9997, 0.6729]]}, "run_times": ["r²SCAN and HSE06 on the channel's crystal in our DFT code (8 atoms): 296 s on 16 vCPUs (Intel Xeon).", "melt and quench of the insulator on the channel with PET-MAD, 10 runs (269 atoms): 855 to 1,498 s each on 16 vCPUs (AMD EPYC, Intel Xeon).", "r²SCAN relaxation of the stack in our DFT code, 10 runs (269 atoms): 431 to 799 s each on 16 vCPUs (AMD EPYC, Intel Xeon).", "melt, quench and vibrations of the glass with PET-MAD, on its energy's gradient, 6 runs (104 atoms): 1,958 to 2,135 s each on 4 vCPUs (Intel Xeon).", "r²SCAN relaxation of the glass in our DFT code, 6 runs (104 atoms): 126 to 1,464 s each on 16 vCPUs (AMD EPYC, Intel Xeon).", "levels of the glass in our DFT code, once with HSE06 and twice with dielectric-dependent PBE0, 6 runs (104 atoms): 241 to 674 s each on 16 vCPUs (AMD EPYC, Intel Xeon)."]}